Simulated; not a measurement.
{"formula": "Mg5Pd4In", "space_group": "P4/mmm", "property": "electric field gradients and quadrupole couplings", "method": {"name": "r²SCAN", "program": "our DFT code", "known_error": "In our tests on 74 crystals, 83 quadrupole couplings of various elements lay typically 10% from the measured ones, and within 25% four times in five, though small ones can be far off."}, "notes": ["The gradients are for atoms at rest. Vzz is the tensor's principal value of largest size. A coupling is the size of eQVzz/h, for the isotope's tabulated quadrupole moment Q (Stone, IAEA, INDC(NDS)-0833, 2021). A site's number counts its element's sites in the structure's order.", "Spin–orbit coupling is left out, which can move the gradients at and beside In. In our tests it moved some heavy elements' by next to nothing, and Bi's in Bi₂Se₃ by over half."], "caution": "Some of these results are doubtful; see the notes after them.", "values": {"sites": {"Mg1": {"Vzz_1e21_V_per_m2": -0.17, "asymmetry": 0.0, "isotope": "25Mg", "quadrupole_coupling_size_MHz": 0.813, "highest_NQR_line_MHz": 0.244}, "Mg2": {"Vzz_1e21_V_per_m2": -0.27, "asymmetry": 0.0, "isotope": "25Mg", "quadrupole_coupling_size_MHz": 1.3, "highest_NQR_line_MHz": 0.39}, "Mg3": {"Vzz_1e21_V_per_m2": 0.2, "asymmetry": 0.0, "isotope": "25Mg", "quadrupole_coupling_size_MHz": 0.957, "highest_NQR_line_MHz": 0.287}, "Pd1": {"Vzz_1e21_V_per_m2": 1.37, "asymmetry": 0.0, "isotope": "105Pd", "quadrupole_coupling_size_MHz": 21.9, "highest_NQR_line_MHz": 6.57}, "Pd2": {"Vzz_1e21_V_per_m2": 2.64, "asymmetry": 0.0, "isotope": "105Pd", "quadrupole_coupling_size_MHz": 42.2, "highest_NQR_line_MHz": 12.6}, "In": {"Vzz_1e21_V_per_m2": -1.15, "asymmetry": 0.0, "Vzz_axis": "along c", "isotope": "115In", "quadrupole_coupling_size_MHz": 21.6, "highest_NQR_line_MHz": 3.59}}}, "structure": {"cell": {"a": 3.112, "c": 17.611}, "sites": [["Mg", "1a", 0, 0, 0], ["Mg", "2g", 0, 0, 0.1838], ["Mg", "2g", 0, 0, 0.3678], ["Pd", "2h", 0.5, 0.5, 0.0912], ["Pd", "2h", 0.5, 0.5, 0.2765], ["In", "1d", 0.5, 0.5, 0.5]], "relaxed_in": "r²SCAN", "starting_structure": "a calculated one from the Alexandria database"}, "ground_state": {"method": "r²SCAN", "program": "our DFT code", "energy_above_hull_meV_per_atom": 0, "magnetic_order": "none"}, "notes_on_the_results": {"notes": ["At In, a coarser mesh of k-points changes the gradient by 14%.", "By Löwdin's projections, In's p orbital along the axis of Vzz holds 1.14 electrons, and the two across it 0.82 each on average. These counts move charge from anions to cations, so they compare only between sites with like neighbours, and to about 0.03 electron. In our tests such counts followed large changes of a gradient, but not always those of about 10%.", "The gradient at Pd1 and Pd2 is what is left of large parts that cancel. In our repeats of gradients over 0.3 × 10²¹ V/m² that passed our other checks, our DFT code's and VASP's sizes differed by over a quarter at 3 of 36 sites of Pd and 12 of 55 of Pt.", "At Mg1, Mg2, Mg3, Pd1 and Pd2, a coarser mesh of k-points may change the gradient by up to a quarter, or by 0.04 × 10²¹ V/m² where it is small."]}, "run_times": {"this_property": ["Our DFT code, r²SCAN single point with electric field gradients, 2 runs (10 atoms): 9 s (1,200 k-points) and 16 s (2,352 k-points) on 16 vCPUs (AMD EPYC).", "Our DFT code, r²SCAN single point (10 atoms, 484 k-points): 26 s on 4 vCPUs (AMD EPYC).", "Together these used 8.4 vCPU-minutes."]}}